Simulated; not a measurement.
{"series": "A molecule breaks one of a surface atom's bonds (the proton's relay: none; the surface: Si(111), with one H on each top Si atom; the site: 1; the bond: to *Si (a back bond); the atom's end groups: H₃; the atom's bonds to the solid: 1; the added atom: Si)", "what_changes": "the etchant", "about": "These values are gathered from the members' own records, and the series may have further members that aren't given here. A pair of members is compared in the methods that have both. The methods disagree on it if two put it in opposite orders, each by more than any stated margin, and it's otherwise too close to tell if one is within that margin. Signs are counted likewise. A percentage is null where the mean size is within the margin. Agreement between methods doesn't show that they're right.", "quantities": [{"quantity": "the barrier from the lowest earlier minimum on the surface to the saddle, in eV", "methods_and_checks": ["Plane-wave PAW DFT on slabs in the DFT code, with no zero-point terms. A learned potential proposed the structures, r²SCAN+rVV10 converged them, and any other method is a single point on those. Where 17 saddles from the same search were set against experiments, mostly for small molecules on silicon and metals, r²SCAN+rVV10's energy from the gas was off by 0.38 eV on average (70% of their mean size), and too low in 16. Against seven measured activation energies of eliminations from silanes, halodisilanes and germanes in the gas, r²SCAN+rVV10 with zero-point terms was off by 0.18 eV on average (8%), and missed our mark on the changes between like reactions (0.28 eV off, or about 100% of their mean size). On those molecules ωB97M-V (7%) and CCSD(T) (5%) met our marks. The highest step of one atom's removal didn't predict the measured activation energies of eight whole etches of Si and SiO₂, and missed our mark. Three of those, all by halogens or their atoms, had a stage for which no path to a stable product was found, and the other five were off by 0.8 eV on average (about 80%). RPBE has no dispersion term, so can put a state that dispersion binds, as it does a large adsorbed molecule, far too high. The methods' agreement is therefore also counted without it. A value “on a cluster” is a hybrid's on the slab, corrected to the named method on a cluster that is cut from it, and so isn't independent of that hybrid's."], "members": [{"member": "HCl", "r²SCAN+rVV10": 1.35, "CCSD(T) on a cluster": 1.64, "HSE06-D3(BJ)": 1.42, "rev-vdW-DF2": 1.31, "RPBE": 1.59, "ωB97M-V": 1.55}, {"member": "HF", "r²SCAN+rVV10": 1.44, "CCSD(T) on a cluster": 1.77, "HSE06-D3(BJ)": 1.59, "rev-vdW-DF2": 1.41, "RPBE": 1.56, "ωB97M-V": 1.62}, {"member": "H₂O", "r²SCAN+rVV10": 1.39, "CCSD(T) on a cluster": 1.62, "HSE06-D3(BJ)": 1.44, "rev-vdW-DF2": 1.36, "RPBE": 1.52, "ωB97M-V": 1.51}], "agreement": {"margin": 0.03, "all methods but CCSD(T) on a cluster and RPBE": {"on_each_member's_sign": {"agree": 3, "disagree": 0}, "on_each_pair's_order": {"agree": 2, "disagree": 1}}, "all methods": {"on_each_member's_sign": {"agree": 3, "disagree": 0}, "on_each_pair's_order": {"agree": 1, "disagree": 1, "too_close_to_tell": 1}}, "HSE06-D3(BJ) against r²SCAN+rVV10": {"on_each_member's_sign": {"agree": 3, "disagree": 0}, "on_each_pair's_order": {"agree": 2, "disagree": 0, "too_close_to_tell": 1}, "mean_difference": 0.09, "mean_absolute_difference_as_percent_of_the_mean_size": 6.5, "mean_absolute_difference_in_changes_between_members_as_percent_of_their_mean_size": 111.1}, "rev-vdW-DF2 against r²SCAN+rVV10": {"on_each_member's_sign": {"agree": 3, "disagree": 0}, "on_each_pair's_order": {"agree": 3, "disagree": 0}, "mean_difference": -0.0333, "mean_absolute_difference_as_percent_of_the_mean_size": 2.4, "mean_absolute_difference_in_changes_between_members_as_percent_of_their_mean_size": 11.1}, "ωB97M-V against r²SCAN+rVV10": {"on_each_member's_sign": {"agree": 3, "disagree": 0}, "on_each_pair's_order": {"agree": 2, "disagree": 1}, "mean_difference": 0.167, "mean_absolute_difference_as_percent_of_the_mean_size": 12.0, "mean_absolute_difference_in_changes_between_members_as_percent_of_their_mean_size": 88.9}, "CCSD(T) on a cluster against r²SCAN+rVV10": {"on_each_member's_sign": {"agree": 3, "disagree": 0}, "on_each_pair's_order": {"agree": 2, "disagree": 0, "too_close_to_tell": 1}, "mean_difference": 0.283, "mean_absolute_difference_as_percent_of_the_mean_size": 20.3, "mean_absolute_difference_in_changes_between_members_as_percent_of_their_mean_size": 111.1}, "RPBE against r²SCAN+rVV10": {"on_each_member's_sign": {"agree": 3, "disagree": 0}, "on_each_pair's_order": {"agree": 1, "disagree": 1, "too_close_to_tell": 1}, "mean_difference": 0.163, "mean_absolute_difference_as_percent_of_the_mean_size": 11.7, "mean_absolute_difference_in_changes_between_members_as_percent_of_their_mean_size": 133.3}}}, {"quantity": "the largest rise on the whole way from the reactants to the products, any desorption included, in eV", "methods_and_checks": ["Plane-wave PAW DFT on slabs in the DFT code, with no zero-point terms. A learned potential proposed the structures, r²SCAN+rVV10 converged them, and any other method is a single point on those. Where 17 saddles from the same search were set against experiments, mostly for small molecules on silicon and metals, r²SCAN+rVV10's energy from the gas was off by 0.38 eV on average (70% of their mean size), and too low in 16. Against seven measured activation energies of eliminations from silanes, halodisilanes and germanes in the gas, r²SCAN+rVV10 with zero-point terms was off by 0.18 eV on average (8%), and missed our mark on the changes between like reactions (0.28 eV off, or about 100% of their mean size). On those molecules ωB97M-V (7%) and CCSD(T) (5%) met our marks. The highest step of one atom's removal didn't predict the measured activation energies of eight whole etches of Si and SiO₂, and missed our mark. Three of those, all by halogens or their atoms, had a stage for which no path to a stable product was found, and the other five were off by 0.8 eV on average (about 80%). RPBE has no dispersion term, so can put a state that dispersion binds, as it does a large adsorbed molecule, far too high. The methods' agreement is therefore also counted without it. A value “on a cluster” is a hybrid's on the slab, corrected to the named method on a cluster that is cut from it, and so isn't independent of that hybrid's."], "members": [{"member": "HCl", "r²SCAN+rVV10": 1.35, "CCSD(T) on a cluster": 1.64, "HSE06-D3(BJ)": 1.42, "rev-vdW-DF2": 1.31, "RPBE": 1.65, "ωB97M-V": 1.55}, {"member": "HF", "r²SCAN+rVV10": 1.44, "CCSD(T) on a cluster": 1.77, "HSE06-D3(BJ)": 1.59, "rev-vdW-DF2": 1.41, "RPBE": 1.56, "ωB97M-V": 1.62}, {"member": "H₂O", "r²SCAN+rVV10": 1.39, "CCSD(T) on a cluster": 1.62, "HSE06-D3(BJ)": 1.44, "rev-vdW-DF2": 1.36, "RPBE": 1.58, "ωB97M-V": 1.51}], "agreement": {"margin": 0.03, "all methods but CCSD(T) on a cluster and RPBE": {"on_each_member's_sign": {"agree": 3, "disagree": 0}, "on_each_pair's_order": {"agree": 2, "disagree": 1}}, "all methods": {"on_each_member's_sign": {"agree": 3, "disagree": 0}, "on_each_pair's_order": {"agree": 0, "disagree": 2, "too_close_to_tell": 1}}, "HSE06-D3(BJ) against r²SCAN+rVV10": {"on_each_member's_sign": {"agree": 3, "disagree": 0}, "on_each_pair's_order": {"agree": 2, "disagree": 0, "too_close_to_tell": 1}, "mean_difference": 0.09, "mean_absolute_difference_as_percent_of_the_mean_size": 6.5, "mean_absolute_difference_in_changes_between_members_as_percent_of_their_mean_size": 111.1}, "rev-vdW-DF2 against r²SCAN+rVV10": {"on_each_member's_sign": {"agree": 3, "disagree": 0}, "on_each_pair's_order": {"agree": 3, "disagree": 0}, "mean_difference": -0.0333, "mean_absolute_difference_as_percent_of_the_mean_size": 2.4, "mean_absolute_difference_in_changes_between_members_as_percent_of_their_mean_size": 11.1}, "ωB97M-V against r²SCAN+rVV10": {"on_each_member's_sign": {"agree": 3, "disagree": 0}, "on_each_pair's_order": {"agree": 2, "disagree": 1}, "mean_difference": 0.167, "mean_absolute_difference_as_percent_of_the_mean_size": 12.0, "mean_absolute_difference_in_changes_between_members_as_percent_of_their_mean_size": 88.9}, "CCSD(T) on a cluster against r²SCAN+rVV10": {"on_each_member's_sign": {"agree": 3, "disagree": 0}, "on_each_pair's_order": {"agree": 2, "disagree": 0, "too_close_to_tell": 1}, "mean_difference": 0.283, "mean_absolute_difference_as_percent_of_the_mean_size": 20.3, "mean_absolute_difference_in_changes_between_members_as_percent_of_their_mean_size": 111.1}, "RPBE against r²SCAN+rVV10": {"on_each_member's_sign": {"agree": 3, "disagree": 0}, "on_each_pair's_order": {"agree": 0, "disagree": 2, "too_close_to_tell": 1}, "mean_difference": 0.203, "mean_absolute_difference_as_percent_of_the_mean_size": 14.6, "mean_absolute_difference_in_changes_between_members_as_percent_of_their_mean_size": 200.0}}}, {"quantity": "the saddle's energy from the gas, in eV", "methods_and_checks": ["Plane-wave PAW DFT on slabs in the DFT code, with no zero-point terms. A learned potential proposed the structures, r²SCAN+rVV10 converged them, and any other method is a single point on those. Where 17 saddles from the same search were set against experiments, mostly for small molecules on silicon and metals, r²SCAN+rVV10's energy from the gas was off by 0.38 eV on average (70% of their mean size), and too low in 16. Against seven measured activation energies of eliminations from silanes, halodisilanes and germanes in the gas, r²SCAN+rVV10 with zero-point terms was off by 0.18 eV on average (8%), and missed our mark on the changes between like reactions (0.28 eV off, or about 100% of their mean size). On those molecules ωB97M-V (7%) and CCSD(T) (5%) met our marks. The highest step of one atom's removal didn't predict the measured activation energies of eight whole etches of Si and SiO₂, and missed our mark. Three of those, all by halogens or their atoms, had a stage for which no path to a stable product was found, and the other five were off by 0.8 eV on average (about 80%). RPBE has no dispersion term, so can put a state that dispersion binds, as it does a large adsorbed molecule, far too high. The methods' agreement is therefore also counted without it. A value “on a cluster” is a hybrid's on the slab, corrected to the named method on a cluster that is cut from it, and so isn't independent of that hybrid's."], "members": [{"member": "HCl", "r²SCAN+rVV10": 1.21, "CCSD(T) on a cluster": 1.49, "HSE06-D3(BJ)": 1.25, "rev-vdW-DF2": 1.18, "RPBE": 1.65, "ωB97M-V": 1.4}, {"member": "HF", "r²SCAN+rVV10": 1.28, "CCSD(T) on a cluster": 1.65, "HSE06-D3(BJ)": 1.45, "rev-vdW-DF2": 1.27, "RPBE": 1.59, "ωB97M-V": 1.5}, {"member": "H₂O", "r²SCAN+rVV10": 1.26, "CCSD(T) on a cluster": 1.49, "HSE06-D3(BJ)": 1.3, "rev-vdW-DF2": 1.24, "RPBE": 1.58, "ωB97M-V": 1.38}], "agreement": {"margin": 0.03, "all methods but CCSD(T) on a cluster and RPBE": {"on_each_member's_sign": {"agree": 3, "disagree": 0}, "on_each_pair's_order": {"agree": 1, "disagree": 0, "too_close_to_tell": 2}}, "all methods": {"on_each_member's_sign": {"agree": 3, "disagree": 0}, "on_each_pair's_order": {"agree": 0, "disagree": 2, "too_close_to_tell": 1}}, "HSE06-D3(BJ) against r²SCAN+rVV10": {"on_each_member's_sign": {"agree": 3, "disagree": 0}, "on_each_pair's_order": {"agree": 2, "disagree": 0, "too_close_to_tell": 1}, "mean_difference": 0.0833, "mean_absolute_difference_as_percent_of_the_mean_size": 6.7, "mean_absolute_difference_in_changes_between_members_as_percent_of_their_mean_size": 185.7}, "rev-vdW-DF2 against r²SCAN+rVV10": {"on_each_member's_sign": {"agree": 3, "disagree": 0}, "on_each_pair's_order": {"agree": 2, "disagree": 0, "too_close_to_tell": 1}, "mean_difference": -0.02, "mean_absolute_difference_as_percent_of_the_mean_size": 1.6, "mean_absolute_difference_in_changes_between_members_as_percent_of_their_mean_size": 28.6}, "ωB97M-V against r²SCAN+rVV10": {"on_each_member's_sign": {"agree": 3, "disagree": 0}, "on_each_pair's_order": {"agree": 1, "disagree": 0, "too_close_to_tell": 2}, "mean_difference": 0.177, "mean_absolute_difference_as_percent_of_the_mean_size": 14.1, "mean_absolute_difference_in_changes_between_members_as_percent_of_their_mean_size": 142.9}, "CCSD(T) on a cluster against r²SCAN+rVV10": {"on_each_member's_sign": {"agree": 3, "disagree": 0}, "on_each_pair's_order": {"agree": 1, "disagree": 0, "too_close_to_tell": 2}, "mean_difference": 0.293, "mean_absolute_difference_as_percent_of_the_mean_size": 23.5, "mean_absolute_difference_in_changes_between_members_as_percent_of_their_mean_size": 200.0}, "RPBE against r²SCAN+rVV10": {"on_each_member's_sign": {"agree": 3, "disagree": 0}, "on_each_pair's_order": {"agree": 0, "disagree": 2, "too_close_to_tell": 1}, "mean_difference": 0.357, "mean_absolute_difference_as_percent_of_the_mean_size": 28.5, "mean_absolute_difference_in_changes_between_members_as_percent_of_their_mean_size": 185.7}}}, {"quantity": "the adsorption energy, in eV", "methods_and_checks": ["Plane-wave PAW DFT on slabs in the DFT code, with no zero-point terms. A learned potential proposed the structures, r²SCAN+rVV10 converged them, and any other method is a single point on those. Where 17 saddles from the same search were set against experiments, mostly for small molecules on silicon and metals, r²SCAN+rVV10's energy from the gas was off by 0.38 eV on average (70% of their mean size), and too low in 16. Against seven measured activation energies of eliminations from silanes, halodisilanes and germanes in the gas, r²SCAN+rVV10 with zero-point terms was off by 0.18 eV on average (8%), and missed our mark on the changes between like reactions (0.28 eV off, or about 100% of their mean size). On those molecules ωB97M-V (7%) and CCSD(T) (5%) met our marks. The highest step of one atom's removal didn't predict the measured activation energies of eight whole etches of Si and SiO₂, and missed our mark. Three of those, all by halogens or their atoms, had a stage for which no path to a stable product was found, and the other five were off by 0.8 eV on average (about 80%). RPBE has no dispersion term, so can put a state that dispersion binds, as it does a large adsorbed molecule, far too high. The methods' agreement is therefore also counted without it. A value “on a cluster” is a hybrid's on the slab, corrected to the named method on a cluster that is cut from it, and so isn't independent of that hybrid's."], "members": [{"member": "HCl", "r²SCAN+rVV10": -0.13, "CCSD(T) on a cluster": -0.14, "HSE06-D3(BJ)": -0.18, "rev-vdW-DF2": -0.13, "RPBE": 0.06, "ωB97M-V": -0.14}, {"member": "HF", "r²SCAN+rVV10": -0.16, "CCSD(T) on a cluster": -0.11, "HSE06-D3(BJ)": -0.14, "rev-vdW-DF2": -0.14, "RPBE": 0.02, "ωB97M-V": -0.12}, {"member": "H₂O", "r²SCAN+rVV10": -0.13, "CCSD(T) on a cluster": -0.13, "HSE06-D3(BJ)": -0.14, "rev-vdW-DF2": -0.12, "RPBE": 0.06, "ωB97M-V": -0.13}], "agreement": {"margin": 0.03, "all methods but CCSD(T) on a cluster and RPBE": {"on_each_member's_sign": {"agree": 3, "disagree": 0}, "on_each_pair's_order": {"agree": 0, "disagree": 0, "too_close_to_tell": 3}}, "all methods": {"on_each_member's_sign": {"agree": 0, "disagree": 2, "too_close_to_tell": 1}, "on_each_pair's_order": {"agree": 0, "disagree": 1, "too_close_to_tell": 2}}, "HSE06-D3(BJ) against r²SCAN+rVV10": {"on_each_member's_sign": {"agree": 3, "disagree": 0}, "on_each_pair's_order": {"agree": 0, "disagree": 0, "too_close_to_tell": 3}, "mean_difference": -0.0133, "mean_absolute_difference_as_percent_of_the_mean_size": 19.0, "mean_absolute_difference_in_changes_between_members_as_percent_of_their_mean_size": null}, "rev-vdW-DF2 against r²SCAN+rVV10": {"on_each_member's_sign": {"agree": 3, "disagree": 0}, "on_each_pair's_order": {"agree": 0, "disagree": 0, "too_close_to_tell": 3}, "mean_difference": 0.01, "mean_absolute_difference_as_percent_of_the_mean_size": 7.1, "mean_absolute_difference_in_changes_between_members_as_percent_of_their_mean_size": null}, "ωB97M-V against r²SCAN+rVV10": {"on_each_member's_sign": {"agree": 3, "disagree": 0}, "on_each_pair's_order": {"agree": 0, "disagree": 0, "too_close_to_tell": 3}, "mean_difference": 0.01, "mean_absolute_difference_as_percent_of_the_mean_size": 11.9, "mean_absolute_difference_in_changes_between_members_as_percent_of_their_mean_size": null}, "CCSD(T) on a cluster against r²SCAN+rVV10": {"on_each_member's_sign": {"agree": 3, "disagree": 0}, "on_each_pair's_order": {"agree": 0, "disagree": 0, "too_close_to_tell": 3}, "mean_difference": 0.0133, "mean_absolute_difference_as_percent_of_the_mean_size": 14.3, "mean_absolute_difference_in_changes_between_members_as_percent_of_their_mean_size": null}, "RPBE against r²SCAN+rVV10": {"on_each_member's_sign": {"agree": 0, "disagree": 2, "too_close_to_tell": 1}, "on_each_pair's_order": {"agree": 0, "disagree": 0, "too_close_to_tell": 3}, "mean_difference": 0.187, "mean_absolute_difference_as_percent_of_the_mean_size": 133.3, "mean_absolute_difference_in_changes_between_members_as_percent_of_their_mean_size": null}}}, {"quantity": "the reaction energy, in eV", "methods_and_checks": ["Plane-wave PAW DFT on slabs in the DFT code, with no zero-point terms. A learned potential proposed the structures, r²SCAN+rVV10 converged them, and any other method is a single point on those. Where 17 saddles from the same search were set against experiments, mostly for small molecules on silicon and metals, r²SCAN+rVV10's energy from the gas was off by 0.38 eV on average (70% of their mean size), and too low in 16. Against seven measured activation energies of eliminations from silanes, halodisilanes and germanes in the gas, r²SCAN+rVV10 with zero-point terms was off by 0.18 eV on average (8%), and missed our mark on the changes between like reactions (0.28 eV off, or about 100% of their mean size). On those molecules ωB97M-V (7%) and CCSD(T) (5%) met our marks. The highest step of one atom's removal didn't predict the measured activation energies of eight whole etches of Si and SiO₂, and missed our mark. Three of those, all by halogens or their atoms, had a stage for which no path to a stable product was found, and the other five were off by 0.8 eV on average (about 80%). RPBE has no dispersion term, so can put a state that dispersion binds, as it does a large adsorbed molecule, far too high. The methods' agreement is therefore also counted without it. A value “on a cluster” is a hybrid's on the slab, corrected to the named method on a cluster that is cut from it, and so isn't independent of that hybrid's."], "members": [{"member": "HCl", "r²SCAN+rVV10": -0.61, "CCSD(T) on a cluster": -0.57, "HSE06-D3(BJ)": -0.42, "rev-vdW-DF2": -0.53, "RPBE": -0.73, "ωB97M-V": -0.62}, {"member": "HF", "r²SCAN+rVV10": -0.98, "CCSD(T) on a cluster": -0.95, "HSE06-D3(BJ)": -0.7, "rev-vdW-DF2": -0.88, "RPBE": -1.02, "ωB97M-V": -0.98}, {"member": "H₂O", "r²SCAN+rVV10": -0.5, "CCSD(T) on a cluster": -0.48, "HSE06-D3(BJ)": -0.25, "rev-vdW-DF2": -0.41, "RPBE": -0.55, "ωB97M-V": -0.51}], "agreement": {"margin": 0.03, "all methods but CCSD(T) on a cluster and RPBE": {"on_each_member's_sign": {"agree": 3, "disagree": 0}, "on_each_pair's_order": {"agree": 3, "disagree": 0}}, "all methods": {"on_each_member's_sign": {"agree": 3, "disagree": 0}, "on_each_pair's_order": {"agree": 3, "disagree": 0}}, "HSE06-D3(BJ) against r²SCAN+rVV10": {"on_each_member's_sign": {"agree": 3, "disagree": 0}, "on_each_pair's_order": {"agree": 3, "disagree": 0}, "mean_difference": 0.24, "mean_absolute_difference_as_percent_of_the_mean_size": 34.4, "mean_absolute_difference_in_changes_between_members_as_percent_of_their_mean_size": 18.8}, "rev-vdW-DF2 against r²SCAN+rVV10": {"on_each_member's_sign": {"agree": 3, "disagree": 0}, "on_each_pair's_order": {"agree": 3, "disagree": 0}, "mean_difference": 0.09, "mean_absolute_difference_as_percent_of_the_mean_size": 12.9, "mean_absolute_difference_in_changes_between_members_as_percent_of_their_mean_size": 4.2}, "ωB97M-V against r²SCAN+rVV10": {"on_each_member's_sign": {"agree": 3, "disagree": 0}, "on_each_pair's_order": {"agree": 3, "disagree": 0}, "mean_difference": -0.00667, "mean_absolute_difference_as_percent_of_the_mean_size": 1.0, "mean_absolute_difference_in_changes_between_members_as_percent_of_their_mean_size": 2.1}, "CCSD(T) on a cluster against r²SCAN+rVV10": {"on_each_member's_sign": {"agree": 3, "disagree": 0}, "on_each_pair's_order": {"agree": 3, "disagree": 0}, "mean_difference": 0.03, "mean_absolute_difference_as_percent_of_the_mean_size": 4.3, "mean_absolute_difference_in_changes_between_members_as_percent_of_their_mean_size": 4.2}, "RPBE against r²SCAN+rVV10": {"on_each_member's_sign": {"agree": 3, "disagree": 0}, "on_each_pair's_order": {"agree": 3, "disagree": 0}, "mean_difference": -0.07, "mean_absolute_difference_as_percent_of_the_mean_size": 10.0, "mean_absolute_difference_in_changes_between_members_as_percent_of_their_mean_size": 16.7}}}]}